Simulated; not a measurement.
{"formula": "C2HN3", "space_group": "Cmc2_1", "property": "refractive index and optical absorption", "method": {"name": "r²SCAN by independent particles, moved to HSE06's gap, without excitons, local fields, phonons or spin–orbit coupling", "program": "dft", "known_error": "In our tests on 54 crystals with direct gaps over 1.2 eV, it missed the refractive index measured below the gap by 3% on average, while Abbe numbers were about a quarter too high, and absorption near the edge was often only half the measured."}, "notes": ["The onsets share the error of HSE06's gap. In our tests on 19 crystals other than halides to which it gave over 6 eV, HSE06 missed the measured gap, mostly an edge of absorption, by 0.65 eV on average, and was usually too narrow.", "The remaining notes are on the crystal's structure and ground state.", "The gap in r²SCAN is typically 20 to 30% too narrow, by our tests."], "caution": "The crystal's structure or ground state is in some doubt; see the notes after the results.", "structure": {"cell": {"a": 7.628, "b": 4.489, "c": 4.035}, "sites": [["C", "8b", 0.171, 0.1595, 0], ["H", "4a", 0, 0.3872, 0.2992], ["N", "4a", 0, 0.2814, 0.0748], ["N", "8b", 0.1983, 0.1355, 0.6423]], "relaxed_in": "r²SCAN", "starting_structure": "a calculated one from the Open Quantum Materials Database"}, "values": {"refractive_index_at_long_wavelengths": 2.07, "electronic_permittivity": 4.27, "refractive_index_at_589_nm": 2.09, "refractive_index_at_589_nm_by_polarisation": {"along a": 2.07, "along b": 2.13, "along c": 2.07}, "birefringence_at_long_wavelengths": 0.057, "birefringence_at_589_nm": 0.059, "abbe_number": 70, "onset_of_direct_absorption_at_1_per_μm_eV": 7.31, "onset_above_band_gap_eV": 1.21, "onset_of_direct_absorption_at_10_per_μm_eV": 7.65, "direct_absorption_at_589_nm_per_μm": 0, "efficiency_of_an_ideal_solar_cell_0.5_μm_thick_by_direct_absorption_percent": 0.0}, "ground_state": {"method": "r²SCAN", "program": "dft", "energy_above_hull_meV_per_atom": 336, "magnetic_order": "none"}, "notes_on_the_results": {"notes": ["Every transition is moved up by 1.08 eV, which makes the least direct gap 6.45 eV, as in HSE06. The band gap in HSE06 is 6.10 eV, and without phonons nothing is absorbed between the two.", "The transition across r²SCAN's least direct gap, at Γ, is forbidden or nearly so: its Kane energy 2|p|²/m is under 0.01 eV. The first transition at that point whose mean Kane energy is 1 eV or more lies 2.98 eV higher.", "Direct absorption that is under 1 per μm, but can still matter in a thick piece, begins at the least direct gap of 6.45 eV.", "Some polarisation reaches 1 per μm at 7.23 eV, and at 7.50 eV all of them do, a spread of 0.27 eV. By axis, it is first reached at 7.50 eV along a, 7.23 eV along b and 7.24 eV along c.", "Up to 13 eV, the mean ε₂, smoothed by 0.1 eV, has a peak of 5.5 at 9.9 eV.", "The remaining notes are on the crystal's structure and ground state.", "Another structure of this formula, one from the Materials Project in space group P-1, whose strongest bonds, judged by their lengths, form chains, lies 261 meV per atom below the crystal."]}, "run_times": {"this_property": ["HSE06 single point with band energies (12 atoms, 105 k-points, bands at 4 k-points): 6 s on 16 vCPUs (AMD EPYC).", "r²SCAN single point with independent-particle optics (12 atoms, 240 k-points, 120-point k-mesh for the optics, 47 bands, k·p interpolation between the k-points): 18 s on 4 vCPUs (AMD EPYC).", "r²SCAN single point with independent-particle optics (12 atoms, 240 k-points, 1 k-point for the optics, 18 empty bands): 9 s on 4 vCPUs (AMD EPYC).", "Together these used 3.4 vCPU-minutes."]}}